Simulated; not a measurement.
{"material": "amorphous Si₆₂N₃₂H₆ at 2.383 g/cm³", "family": "covalent amorphous films", "design": {"base": "Si", "second": "N", "second_percent": 32, "third": "H", "third_percent": 6, "fourth": null, "fourth_percent": 0, "packing": 91}, "nominal_atomic_percent": {"H": 6.0, "N": 32.0, "Si": 62.0}, "method": "One cell of this glass, which learned potentials quenched from the melt and DFT then relaxed. One cell's values scatter about the glass's. Springs hindered gas molecules from forming while it was hot, and where there is Si they also hinder any O from bonding to C or H. The density is an input. So fast a quench leaves far more dangling bonds than a real film has, and the composition may really crystallise or unmix. VASP then calculated the cells in r²SCAN+rVV10 at one k-point, without spin. A cell counts as relaxed if no force is over 0.15 eV/Å. A learned potential proposes how the ions follow a strain or a field, and directions in which it slides are pinned. That can leave one cell's modulus a fifth too high. The moduli are Voigt's averages, an upper bound. Neighbours are counted within 0.4 Å of the sum of their covalent radii but not across four-membered rings, and their means are over the atoms other than hydrogen. The mean bond length averages each kind of bond's median, and leaves out bonds to hydrogen. The formation energy is from the elements' crystals and molecules, whose runs had their own cutoff and k-meshes, with no correction. The electrons' responses are plain r²SCAN's. The spectrum is of independent electrons on a finer mesh, with the empty bands raised by HSE06's shift. The index is at 633 nm, from ε∞ in a finite field, with that spectrum's dispersion. A defect's absorption can pull a cell's index below √ε∞.", "check_against_measurements": {"summary": "Against measurements on deposited films, at their measured densities, this method's mean error, and its root-mean-square error in a change, were: Young's modulus 15% high and 31% (9 cases, and 4 with no value); index 31% high and 76% (10 cases, and 7 with no value); dielectric constant κ 4% low and 23% (13 cases, and 1 with no value). Over amorphous materials of all sorts, they were 1% high and 2% for 50 bond lengths, and 1% high and 13% for 53 coordination numbers. The index did no better than predicting no change. No formation energy or thermal conductivity was compared.", "properties": {"Young's modulus": {"bar": "missed, with an error in a change of 31%, against a bar of 22% and 143% for predicting no change", "least_change_taken_as_resolved": "37%"}, "dielectric constant κ": {"bar": "missed, with an error in a change of 23%, against a bar of 15% and 40% for predicting no change", "least_change_taken_as_resolved": "27%"}, "mean bond length": {"bar": "missed, with an error in a change of 2.7% among films, against a bar of 2% and 22% for predicting no change", "least_change_taken_as_resolved": "4%"}, "mean coordination number": {"bar": "missed, with an error in a change of 13% (15% among films), against a bar of 10% and 69% for predicting no change", "least_change_taken_as_resolved": "17%"}}, "failed": {"refractive index": "an error in a change of 76%, against a bar of 3.5% and 18% for predicting no change"}}, "atoms_in_the_cell": {"H": 6, "N": 34, "Si": 65}, "density_g_per_cm3": 2.383, "youngs_modulus_gpa": 153.29, "mean_coordination": 3.626, "mean_bond_length_angstrom": 2.033, "formation_energy_ev_per_atom": -0.45, "pressure_gpa": -5.595, "static_dielectric_constant": 11.772, "refractive_index": 3.231, "bulk_modulus_gpa": 85.287, "shear_modulus_gpa": 63.847, "electronic_dielectric_constant": 8.212, "hse06_gap_between_levels_at_gamma_ev": 1.146, "failures": [], "structure_from_the_learned_potential": {"cubic_cell_side_angstrom": 11.716, "positions_angstrom": {"H": [[11.429, 8.443, 7.459], [4.613, 5.292, 10.399], [9.463, 5.765, 10.357], [6.536, 4.998, 9.188], [7.659, 4.418, 2.886], [3.958, 7.24, 2.973]], "N": [[4.263, 2.637, 2.85], [1.677, 8.327, 1.421], [3.654, 9.918, 0.012], [0.057, 0.476, 9.215], [11.116, 7.056, 2.458], [4.483, 9.077, 8.799], [0.131, 2.702, 11.342], [0.159, 5.775, 9.086], [3.47, 5.93, 5.14], [9.737, 2.263, 9.574], [7.274, 2.544, 10.834], [10.507, 9.745, 1.269], [2.276, 4.183, 10.227], [1.911, 8.239, 4.241], [2.093, 7.857, 10.205], [0.328, 0.556, 1.814], [0.909, 10.218, 11.135], [4.624, 3.057, 0.049], [2.853, 0.266, 10.022], [9.449, 1.355, 0.678], [6.77, 1.854, 1.8], [2.429, 10.822, 3.266], [10.941, 7.893, 10.837], [0.781, 5.808, 0.141], [2.175, 3.615, 1.265], [1.803, 5.83, 2.808], [2.394, 5.069, 7.483], [5.401, 0.468, 11.352], [5.082, 6.054, 7.018], [3.068, 0.906, 1.081], [2.672, 7.882, 7.12], [1.68, 10.021, 8.45], [0.552, 3.049, 8.397], [8.098, 11.639, 10.418]], "Si": [[2.194, 9.009, 5.787], [6.381, 8.423, 1.895], [2.742, 0.857, 6.429], [3.8, 0.623, 8.555], [5.374, 10.59, 8.414], [5.823, 1.994, 3.3], [1.352, 11.163, 9.726], [7.214, 10.463, 2.692], [6.282, 3.352, 5.177], [1.999, 0.594, 2.425], [10.974, 9.609, 11.301], [2.84, 2.425, 3.914], [1.398, 4.547, 8.764], [6.855, 10.687, 6.4], [1.269, 4.095, 11.618], [9.941, 8.326, 2.148], [5.277, 9.153, 11.692], [4.816, 2.759, 8.457], [10.482, 5.532, 7.891], [8.529, 2.674, 6.206], [9.587, 0.023, 3.966], [3.355, 6.335, 6.861], [8.198, 7.161, 1.17], [3.718, 11.68, 11.511], [9.275, 10.444, 9.804], [11.294, 10.792, 2.453], [2.126, 4.164, 5.948], [11.102, 1.913, 1.088], [0.814, 2.378, 6.736], [9.301, 7.169, 10.824], [6.292, 6.313, 8.214], [1.487, 9.37, 2.935], [8.703, 1.54, 10.795], [5.733, 11.445, 4.362], [8.184, 5.801, 3.08], [0.9, 6.737, 1.63], [1.599, 4.109, 2.851], [4.171, 2.756, 6.146], [5.667, 8.054, 9.657], [5.281, 5.632, 5.294], [11.455, 5.177, 5.633], [6.434, 11.023, 10.539], [8.253, 0.833, 1.955], [0.423, 9.755, 7.215], [3.366, 10.888, 4.811], [9.098, 3.461, 8.392], [2.142, 9.036, 11.592], [8.483, 7.097, 7.517], [4.012, 3.935, 10.321], [11.48, 2.131, 9.684], [0.573, 6.846, 10.41], [7.714, 8.529, 5.689], [8.965, 9.454, 3.958], [2.81, 6.807, 3.783], [10.679, 2.969, 5.221], [6.017, 2.014, 0.177], [10.484, 5.75, 3.498], [8.04, 8.493, 9.365], [11.064, 3.494, 2.93], [6.564, 7.21, 4.066], [10.589, 11.38, 8.055], [8.917, 0.35, 6.301], [6.946, 3.329, 9.299], [2.756, 8.678, 8.705], [3.529, 2.58, 1.273]]}}, "structure_relaxed_by_dft": {"cubic_cell_side_angstrom": 11.716, "positions_angstrom": {"H": [[11.463, 8.411, 7.484], [4.631, 5.293, 10.457], [9.473, 5.739, 10.377], [6.573, 4.987, 9.173], [7.618, 4.412, 2.909], [3.946, 7.236, 3.006]], "N": [[4.209, 2.611, 2.915], [1.641, 8.339, 1.418], [3.629, 9.923, 0.017], [0.056, 0.475, 9.185], [11.074, 7.046, 2.441], [4.501, 9.074, 8.828], [0.127, 2.705, 11.324], [0.163, 5.761, 9.074], [3.421, 5.892, 5.14], [9.741, 2.249, 9.566], [7.275, 2.522, 10.842], [10.497, 9.728, 1.26], [2.286, 4.189, 10.221], [1.878, 8.242, 4.239], [2.074, 7.865, 10.199], [0.31, 0.541, 1.777], [0.884, 10.216, 11.11], [4.624, 3.047, 0.087], [2.85, 0.277, 10.021], [9.431, 1.349, 0.685], [6.738, 1.842, 1.815], [2.406, 10.837, 3.273], [10.923, 7.891, 10.816], [0.764, 5.814, 0.129], [2.198, 3.658, 1.223], [1.778, 5.834, 2.789], [2.436, 5.087, 7.497], [5.393, 0.452, 11.365], [5.097, 6.093, 6.985], [3.051, 0.91, 1.093], [2.701, 7.921, 7.107], [1.707, 10.032, 8.452], [0.582, 3.045, 8.372], [8.08, 11.622, 10.419]], "Si": [[2.192, 9.033, 5.775], [6.341, 8.453, 1.899], [2.876, 0.965, 6.326], [3.808, 0.585, 8.542], [5.394, 10.585, 8.41], [5.778, 1.98, 3.318], [1.356, 11.17, 9.717], [7.259, 10.429, 2.708], [6.349, 3.337, 5.173], [1.965, 0.622, 2.427], [10.957, 9.607, 11.294], [2.693, 2.431, 3.934], [1.423, 4.546, 8.754], [6.849, 10.682, 6.394], [1.259, 4.104, 11.602], [9.897, 8.332, 2.159], [5.221, 9.122, 0.004], [4.849, 2.711, 8.565], [10.51, 5.522, 7.86], [8.593, 2.689, 6.181], [9.618, 0.06, 3.987], [3.355, 6.361, 6.865], [8.152, 7.171, 1.151], [3.702, 11.694, 11.522], [9.253, 10.429, 9.8], [11.259, 10.801, 2.449], [2.289, 4.148, 5.928], [11.085, 1.919, 1.075], [0.93, 2.396, 6.698], [9.294, 7.144, 10.838], [6.296, 6.324, 8.19], [1.464, 9.379, 2.933], [8.705, 1.52, 10.801], [5.752, 11.412, 4.346], [8.145, 5.804, 3.042], [0.863, 6.744, 1.624], [1.564, 4.104, 2.79], [4.311, 2.851, 6.297], [5.657, 8.035, 9.697], [5.266, 5.619, 5.271], [11.512, 5.19, 5.602], [6.414, 11.013, 10.539], [8.244, 0.832, 1.988], [0.439, 9.734, 7.244], [3.394, 10.887, 4.793], [9.109, 3.46, 8.391], [2.118, 9.042, 11.592], [8.492, 7.105, 7.494], [4.015, 3.936, 10.374], [11.493, 2.134, 9.657], [0.562, 6.842, 10.401], [7.687, 8.513, 5.661], [9.012, 9.481, 4.008], [2.766, 6.802, 3.775], [10.769, 2.97, 5.212], [6.007, 1.999, 0.195], [10.443, 5.748, 3.499], [8.025, 8.467, 9.361], [11.044, 3.497, 2.902], [6.517, 7.209, 4.023], [10.588, 11.352, 8.062], [8.933, 0.342, 6.314], [6.966, 3.292, 9.308], [2.769, 8.687, 8.711], [3.518, 2.585, 1.315]]}}, "run_times": ["melt and quenches on learned NEPs in LAMMPS, and an anneal on PET-MAD-S 1.6, 6 runs (105 to 106 atoms): 3,715 to 6,214 s each on 4 vCPUs (AMD EPYC).", "r²SCAN+rVV10 relaxation in VASP, 6 runs (105 to 106 atoms): 374 to 1,334 s each on 16 vCPUs (AMD EPYC, Intel Xeon).", "r²SCAN response to a field in VASP, 4 runs (105 to 106 atoms): 958 to 3,574 s each on 16 vCPUs (AMD EPYC, Intel Xeon).", "r²SCAN+rVV10 force constants in VASP, 4 runs (105 to 106 atoms): 474 to 918 s each on 16 vCPUs (AMD EPYC, Intel Xeon).", "r²SCAN+rVV10 elastic constants in VASP, 6 runs (105 to 106 atoms): 839 to 1,845 s each on 16 vCPUs (AMD EPYC, Intel Xeon).", "HSE06 levels in VASP, 4 runs (105 to 106 atoms): 135 to 188 s each on 16 vCPUs (AMD EPYC, Intel Xeon).", "r²SCAN optical spectrum in VASP, 4 runs (105 to 106 atoms): 402 to 896 s each on 16 vCPUs (AMD EPYC, Intel Xeon).", "r²SCAN response to a field in VASP (again, by damped steps, as the Born charges had missed their sum rule) (105 atoms): 4,651 s on 16 vCPUs (AMD EPYC)."]}